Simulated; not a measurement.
{"formula": "CuTa2O6", "space_group": "Pmmm", "property": "magnetic ground state among collinear orders", "method": {"name": "r²SCAN", "program": "dft", "known_error": "On insulators without a U in our tests, it told rightly whether a magnet has a net moment or is an antiferromagnet in 124 of 135, missed measured ordered moments by 0.4 μB on average, and gave an order to 9 of 22 that really have none. Its competing phases and elements may have used any of our builds. Put on one zero, their energies agreed within 0.13 meV per atom in nine of ten, but about one magnetic run in fifty ended in another state."}, "notes": ["The moments are spins alone, and a site's is that within a sphere whose radius is about 0.4 of its atom's shortest bond.", "A label such as Cu1 counts that element's sites, in the structure's order.", "The values with spin–orbit coupling rest on a further run, with no atom moved and the spins started along c. All the others leave it out."], "caution": "Some of these results are doubtful; see the notes after them.", "structure": {"cell": {"a": 7.5, "b": 7.531, "c": 15.042}, "sites": [["Cu", "1a", 0, 0, 0], ["Cu", "1b", 0.5, 0, 0], ["Cu", "1c", 0, 0, 0.5], ["Cu", "1g", 0, 0.5, 0.5], ["Cu", "2r", 0, 0.5, 0.2513], ["Cu", "2s", 0.5, 0, 0.2478], ["Ta", "8A", 0.2508, 0.256, 0.1255], ["Ta", "8A", 0.2557, 0.249, 0.3762], ["O", "4u", 0, 0.1783, 0.404], ["O", "4u", 0, 0.1811, 0.0941], ["O", "4v", 0.5, 0.2969, 0.1483], ["O", "4v", 0.5, 0.3076, 0.3523], ["O", "4w", 0.3061, 0, 0.1611], ["O", "4w", 0.3098, 0, 0.3396], ["O", "4x", 0.184, 0.5, 0.4069], ["O", "4x", 0.205, 0.5, 0.0965], ["O", "4y", 0.3137, 0.184, 0], ["O", "4z", 0.2998, 0.2038, 0.5], ["O", "8A", 0.18, 0.3108, 0.2506]], "relaxed_in": "r²SCAN", "starting_structure": "a calculated one from the Materials Project"}, "values": {"magnetic_order": "ferrimagnetic", "kind_of_order_is_decided_in_this_method": true, "net_moment_μB_per_formula_unit": 0.5, "magnetisation_T": 0.055, "site_moments_μB": {"Cu1": 0.67, "Cu2": -0.67, "Cu3": 0.66, "Cu4": -0.67, "Cu5": 0.66, "Cu6": 0.66, "O1": 0.07, "O2": 0.07, "O5": 0.08, "O6": 0.06, "O7": -0.06, "O9": -0.06, "O11": 0.06}, "with_spin_orbit": {"sizes_of_spin_moments_μB": {"Cu": 0.66}, "net_spin_moment_μB_per_formula_unit": 0.5}, "without_it_on_the_same_k_points": {"sizes_of_spin_moments_μB": {"Cu": 0.66}, "net_spin_moment_μB_per_formula_unit": 0.5}, "list_of_orders": [{"order": "the ground state's order (spins opposed in all of the Cu2–Cu6 pairs at 3.73 Å, all of the Cu4–Cu5 pairs at 3.74 Å, all of the Cu1–Cu2 pairs at 3.75 Å, all of the Cu3–Cu4 pairs at 3.77 Å and none of the Cu5–Cu6 pairs at 5.31 Å)", "energy_meV_per_magnetic_atom": -3.9}, {"order": "spins opposed in all of the Cu2–Cu6 pairs at 3.73 Å, all of the Cu4–Cu5 pairs at 3.74 Å, none of the Cu1–Cu2 pairs at 3.75 Å, all of the Cu3–Cu4 pairs at 3.77 Å and none of the Cu5–Cu6 pairs at 5.31 Å", "energy_meV_per_magnetic_atom": -3.6}, {"order": "spins opposed in all of the Cu2–Cu6 pairs at 3.73 Å, all of the Cu4–Cu5 pairs at 3.74 Å, all of the Cu1–Cu2 pairs at 3.75 Å, none of the Cu3–Cu4 pairs at 3.77 Å and none of the Cu5–Cu6 pairs at 5.31 Å", "energy_meV_per_magnetic_atom": -3.5}, {"order": "parallel spins", "energy_meV_per_magnetic_atom": 0}]}, "ground_state": {"method": "r²SCAN", "program": "dft", "energy_above_hull_meV_per_atom": 5}, "notes_on_the_results": {"notes": ["By their coarse meshes of k-points, the list's energies can be several meV off.", "Spins are opposed in all of the Cu2–Cu6 pairs at 3.73 Å and in all of the Cu4–Cu5 pairs at 3.74 Å.", "This is the lowest state found from 59 collinear starts. The list's distances and energies, per Cu, are from rougher runs with fewer k-points, on the structure relaxed from parallel spins. With the full k-points, and relaxed only where that promised a gain, this state lies 3.9 meV per Cu below parallel spins. Relaxing this order promised next to no gain, so its structure is the one to which the parallel start relaxed. The list leaves out further states, from −3.1 up.", "Without a U, the gap in r²SCAN of a compound with moments on an open d shell can be several times too narrow."]}}